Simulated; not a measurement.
{"formula": "Ba10CuRu4O20", "space_group": "I4/m", "property": "orbital make-up of the electronic states", "method": {"name": "r²SCAN+U (U = 3 eV on Cu), with Löwdin's projections of the states", "program": "our DFT code", "known_error": "In our tests on eleven compounds of Cr to Ni, VASP's U, which acts on other orbitals than our DFT code's, gave the d states 1 to 9 points more of the valence edge, in one made the lowest empty state another band's, and moved the d states' centre up by up to 0.4 eV and the anion's p down by up to 0.6 in the five where those were compared, while another choice of orbitals often changes a share by 10 to 60% of itself."}, "notes": ["Our DFT code projects the states on free atoms' orbitals, made orthogonal by Löwdin's method, and our own script averages over energy, so counts and shares are approximate.", "A shell's centre is the mean energy of the middle 80% of its filled states, over all its element's atoms, and its marks are the means around their 10% and 90% points. Its count includes its share of the bonds, so a formally empty shell has one too.", "What a shell has below the lowest energy that is counted, as in the 2s bands of N, O and F, is left out, so its count can be short.", "Energies are from the valence-band top, and states are counted down to −12 eV, or −17 for Ba 5p. A shell may have gaps between its marks, so its centre is a mean and needn't be a level. Weight in a distant band can pull a mark far out, and the centre too.", "The U lowers the filled states of the shell that it acts on and raises the empty ones, so these figures depend on its size.", "The shares of the highest filled and the lowest empty state are means over any states that are degenerate with them. Those within 0.3 eV can differ, since a flatter band nearby can outweigh that state.", "The rest of the states lies in shells that aren't named, such as most elements' outer s, or in no orbital, as between the atoms. Most metals' empty p shells aren't projected on, so their neighbours' counts and shares take in part of that weight.", "The empty d shell of Ba is projected on for the shares, and not for the counts.", "The d shell of Ba is wide enough to take in part of the neighbours' states, so its weight in the filled states can be too high.", "These states are calculated without spin–orbit coupling, which would split Ba 5p.", "The remaining notes are on the crystal's structure and ground state.", "r²SCAN+U can choose the wrong magnetic order, or give one to a crystal that really has none.", "Where Cu is beyond divalent, the gap and the moments can be false: r²SCAN with a U gave both to LaCuO₃, whose films are paramagnetic metals (Wang et al., arXiv:2504.07369, 2025)."], "caution": "The crystal's structure or ground state is in some doubt; see the notes after the results.", "structure": {"cell": {"a": 9.061, "c": 13.195}, "sites": [["Ba", "4e", 0, 0, 0.3542], ["Ba", "16i", 0.0977, 0.294, 0.1431], ["Cu", "2a", 0, 0, 0], ["Ru", "8h", 0.1999, 0.5974, 0], ["O", "4c", 0, 0.5, 0], ["O", "4e", 0, 0, 0.1512], ["O", "8h", 0.1062, 0.7855, 0], ["O", "8h", 0.3038, 0.3954, 0], ["O", "16i", 0.0954, 0.2989, 0.3481]], "relaxed_in": "r²SCAN+U (U = 3 eV on Cu)", "starting_structure": "a guess, made by putting other elements into another crystal's structure, and relaxing or resizing it with learned potentials"}, "values": {"filled_shells": {"Ba 5p": {"electrons_per_atom": 5.9, "centre_eV": -12.15, "lower_mark_eV": -12.6, "upper_mark_eV": -11.0}, "Cu 3d": {"electrons_per_atom": 9.2, "centre_eV": -4.6, "lower_mark_eV": -6.1, "upper_mark_eV": -2.3}, "Ru 4d": {"electrons_per_atom": 5.7, "centre_eV": -4.37, "lower_mark_eV": -6.8, "upper_mark_eV": -0.8}, "O 2p": {"electrons_per_atom": 5.1, "centre_eV": -3.38, "lower_mark_eV": -6.0, "upper_mark_eV": -1.7}}, "shares_within_0.3_eV_of_the_valence_band_top_percent": {"Ru 4d": 60, "O 2p": 33, "Ba 5d": 4, "the rest": 2}, "shares_within_0.3_eV_of_the_conduction_band_bottom_percent": {"Ru 4d": 59, "O 2p": 31, "Ba 5d": 5, "Cu 3d": 3, "the rest": 3}, "shares_of_the_highest_filled_state_percent": {"Ru 4d": 58, "O 2p": 37, "Ba 5d": 3, "the rest": 2}, "shares_of_the_lowest_empty_state_percent": {"Ru 4d": 64, "O 2p": 32, "Ba 5d": 3, "the rest": 2}}, "ground_state": {"method": "r²SCAN+U", "program": "our DFT code", "energy_above_hull_meV_per_atom": 3, "magnetic_order": "antiferromagnetic"}, "notes_on_the_results": {"notes": ["The highest energy at which Ba 5p holds most of the states is −11.79 eV, and the next band begins 4.05 eV above that.", "The remaining notes are on the crystal's structure and ground state.", "The lowest calculated mixture of competing phases rests on the fitted energy of Cu, with which that metal's compounds are usually off by 0.1 eV for each of its atoms, and seldom by over 0.3. Alloys and other metal-rich compounds of Cu are left out in r²SCAN+U, and one of them might lower the mixture.", "In its magnetic order, a distortion strains the crystal by up to 0.4% and shifts atoms by up to 0.03 Å, which is averaged out in the structure that is given.", "The electrons with a U may settle in several states, and this is the lowest that a search found in this cell.", "The crystal has moments on Ru, which has no U, and in our tests on such compounds so narrow a gap in r²SCAN+U was typically a seventh of HSE06's.", "The ground state leaves out spin–orbit coupling, which is strong on Ru, and can change or remove the moments, and with them the order and any gap."]}, "run_times": {"this_property": ["Our DFT code, r²SCAN+U single point with density of states, 2 runs (70 atoms, 48 k-points, 180-point k-mesh for the density of states, spin-polarised): 32 to 36 min each on 16 vCPUs (Intel Xeon).", "Of these, the runs added for the analysis of the shells (methods run: r²SCAN+U) used 8.6 vCPU-hours.", "Of these, the runs added for the analysis of the band edges (methods run: r²SCAN+U) used 9.7 vCPU-hours.", "A calculation may also rest on runs that weren't added for it."]}}